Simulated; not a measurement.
{"material": "P6₃/mmc Ti₃Al(0001) on Fm-3m Th(110)", "family": "joints between two conductors", "design": {"substrate": "Th", "film": "Ti3Al", "fit": 1}, "method": "One abrupt interface between two stoichiometric slabs in vacuum, at 0 K, with the film strained to the substrate. Indices are on the axes of each space group's standard setting. Each crystal was relaxed beforehand in r²SCAN+rVV10 in VASP. The learned potential PET-MAD ranked its faces and endings, and with D3 chose the arrangement, and but for magnetic metals and some other magnets set the film's thinning and inner displacements and each slab's far face, which DFT holds as they are. r²SCAN+rVV10 in our DFT code (PAW, 480 eV, dipole correction) relaxed up to 6 Å on each side of the interface, and the same atoms of each slab alone, for up to three pairs of endings. The values are those of the pair with the highest work of separation less the cost of its two cuts, which is the potential's less what the bare slabs gain in DFT.", "check_against_measurements": {"summary": "The works were compared with published values for 30 pairs. The 6 pairs of solid elements, whose values rest on estimated surface energies, were 0.27 J/m² off (root mean square), but the 24 of a metal on a carbide, nitride or boride, mostly measured as liquid drops and then raised by 28% (the median by which the solid metals' calculated surface energies exceed their liquids' measured surface tensions), were 1.3 J/m² too high on average, and their differences hardly beat predicting none (1.15 against 1.26 J/m²). The work functions of 41 faces, nearly all of elements, were 0.31 eV off, and 0.11 eV too low on average. Works between other compounds, and the distance, are unchecked. About a fifth of the library was added after this comparison: most of its magnets, ordered alloys and semimetals, every crystal of over 24 atoms, and those with Pr, Nd or a noble gas.", "properties": {"work of separation": {"bar": "missed, with an error in a change of 1.18 J/m², against a bar of 0.45 and 1.44 for predicting no change", "least_change_taken_as_resolved": "1.45 J/m²"}, "contact potential": {"bar": "missed, with an error in a change of 0.41 eV, against a bar of 0.30 and 0.82 for predicting no change", "least_change_taken_as_resolved": "0.45 eV"}}}, "warnings": ["Nothing tests how far the two crystals would react in time, or whether this interface could be grown. Other faces, endings or oxygen contents can give very different values."], "substrate": {"formula": "Th", "space_group": "Fm-3m", "lattice_lengths_A": [5.022, 5.022, 5.022], "face": "(110)", "cells_in_the_ending": 1, "outer_planes_before_relaxing": "Th, Th at 1.8 Å", "bare_work_function_eV": 3.17}, "film": {"formula": "Ti3Al", "space_group": "P6_3/mmc", "lattice_lengths_A": [5.74, 5.74, 4.624], "face": "(0001)", "cells_in_the_ending": 1, "outer_planes_before_relaxing": "Ti₃Al, Ti₃Al at 2.3 Å", "on_the_relaxed_bare_face": "each element's outermost atom lies at a depth of 0.0 Å for Al and 0.1 Å for Ti", "note": "The lattice lengths are the unstrained crystal's, and the bare levels the strained film's.", "bare_work_function_eV": 4.35}, "fit": "5 cells of Ti₃Al(0001) on 8 of Th(110), with [1-100] along [001], in 142.7 Å² and 156 atoms; the film is strained by +1.0% and −1.0% in the plane and +0.1% along its normal", "values": {"work_of_separation_J_per_m2": 2.78, "shortest_distance_across_A": 2.64, "contact_potential_eV": 1.18}, "standard_errors": {}, "definitions": {"work_of_separation_J_per_m2": "The energy to part the interface into two relaxed slabs, with the film still strained.", "shortest_distance_across_A": "The shortest distance between an atom of the substrate and one of the film.", "contact_potential_eV": "The film's work function less the substrate's, on the bare faces that join."}, "search": ["the learned potential PET-MAD, with D3's dispersion, relaxed 32 placings, and has a work of separation of 2.84 J/m² for this one", "Ti₃Al ends, before relaxing and in one cell of its face, in Ti₃Al, Ti₃Al at 2.3 Å"], "other_endings": [], "bonding": "shortest distance across 2.64 Å (Ti–Th, the film's atom first); contacts within 1.17 times their covalent radii and 0.7 Å of both atoms' shortest: Ti–Th 15.4 per nm² at 2.64–3.97 Å, Al–Th 2.8 per nm² at 3.26–3.38 Å", "structure": {"cell_A": [[0.0, 10.044, 0.0], [-14.204, -5.022, 0.0], [0.0, 0.0, 35.84]], "symbols": "Th Th Th Th Th Th Th Th Th Th Th Th Th Th Th Th Th Th Th Th Th Th Th Th Th Th Th Th Th Th Th Th Th Th Th Th Th Th Th Th Th Th Th Th Th Th Th Th Th Th Th Th Th Th Th Th Ti Ti Ti Al Ti Ti Ti Al Ti Ti Ti Al Ti Ti Ti Al Ti Ti Ti Al Ti Ti Ti Al Ti Ti Ti Al Ti Ti Ti Al Ti Ti Ti Al Ti Ti Ti Al Ti Ti Ti Al Ti Ti Ti Al Ti Ti Ti Al Ti Ti Ti Al Ti Ti Ti Al Ti Ti Ti Al Ti Ti Ti Al Ti Ti Ti Al Ti Ti Ti Al Ti Ti Ti Al Ti Ti Ti Al Ti Ti Ti Al Ti Ti Ti Al Ti Ti Ti Al Ti Ti Ti Al", "substrate_atoms": 56, "positions_from_the_learned_potential_A": [[-7.08, 0.02, 6.93], [-8.86, 2.52, 8.54], [-10.64, 0.0, 10.26], [-8.88, 2.51, 11.95], [-10.52, -0.39, 13.81], [-7.75, 2.49, 16.85], [-9.38, -0.5, 17.12], [-7.08, 5.04, 6.93], [-8.86, -2.5, 8.54], [-10.64, 5.02, 10.26], [-8.88, -2.51, 11.95], [-10.55, 5.41, 13.78], [-7.7, -2.51, 14.99], [-9.42, 5.45, 17.07], [-3.53, 0.02, 6.93], [-5.31, 2.52, 8.54], [-7.09, 0.0, 10.26], [-5.33, 2.51, 11.95], [-6.99, 0.49, 13.95], [-4.38, 2.49, 16.76], [-5.81, -0.68, 17.05], [-3.53, 5.04, 6.93], [-5.31, 7.54, 8.54], [-7.09, 5.02, 10.26], [-5.33, 7.53, 11.95], [-7.01, 4.53, 13.92], [-4.01, 7.52, 14.86], [-5.85, 5.59, 17.01], [-14.18, -5.0, 6.93], [-1.76, 2.52, 8.54], [-3.54, 0.0, 10.26], [-1.78, 2.51, 11.95], [-3.38, 0.53, 13.96], [-0.93, 2.6, 16.71], [-2.29, -0.59, 17.05], [-14.18, 0.02, 6.93], [-1.76, 7.54, 8.54], [-3.54, 5.02, 10.26], [-1.78, 7.53, 11.95], [-3.36, 4.46, 13.99], [-0.38, 7.58, 14.84], [-2.28, 5.73, 17.04], [-10.63, 5.04, 6.93], [-12.41, -2.5, 8.54], [-14.19, 5.02, 10.26], [-12.43, -2.51, 11.95], [-14.07, -4.44, 13.95], [-11.86, -2.5, 16.35], [-12.97, 4.38, 17.04], [-10.63, 0.02, 6.93], [-12.41, 2.52, 8.54], [-14.19, 0.0, 10.26], [-12.43, 2.51, 11.95], [-14.06, -0.47, 13.88], [-10.74, 2.53, 15.14], [-12.91, 0.64, 16.98], [-5.85, 4.96, 28.81], [-7.19, 7.3, 28.8], [-8.53, 4.96, 28.8], [-4.35, 7.43, 28.91], [-5.75, -1.77, 26.58], [-4.34, 5.82, 26.58], [-2.93, 8.27, 26.58], [-7.18, 5.76, 26.52], [-5.78, 4.93, 24.24], [-7.18, 7.37, 24.24], [-8.59, 4.93, 24.24], [-4.34, 7.44, 24.24], [-5.74, -1.81, 21.89], [-4.33, 5.82, 21.93], [-2.94, 8.24, 21.91], [-7.18, 5.76, 21.95], [-5.76, 4.85, 19.75], [-7.19, 7.34, 19.46], [-8.54, 4.84, 19.72], [-4.32, 7.41, 19.46], [-11.53, 4.96, 28.81], [-12.87, -2.74, 28.8], [-0.01, 9.98, 28.8], [-10.03, -2.62, 28.91], [-11.43, -1.77, 26.58], [-10.02, 5.82, 26.58], [-8.61, -1.77, 26.58], [-12.86, -4.28, 26.52], [-11.46, 4.93, 24.24], [-12.86, -2.68, 24.24], [-0.07, 9.95, 24.24], [-10.02, -2.61, 24.24], [-11.42, -1.78, 21.87], [-10.03, 5.83, 21.94], [-8.6, -1.79, 21.91], [-12.86, -4.28, 21.93], [-11.43, 4.9, 19.66], [-12.89, -2.71, 19.5], [-0.12, 9.93, 19.7], [-10.02, -2.63, 19.58], [-8.69, -0.07, 28.81], [-10.03, 2.28, 28.8], [-11.37, -0.07, 28.8], [-7.19, 2.4, 28.91], [-8.59, 3.25, 26.58], [-7.18, 0.8, 26.58], [-5.77, 3.25, 26.58], [-10.02, 0.74, 26.52], [-8.62, -0.09, 24.24], [-10.02, 2.34, 24.24], [-11.43, -0.1, 24.24], [-7.18, 2.42, 24.24], [-8.62, 3.24, 21.92], [-7.17, 0.78, 22.0], [-5.78, 3.25, 21.96], [-10.04, 0.75, 21.92], [-8.55, -0.1, 19.78], [-10.03, 2.32, 19.35], [-11.41, -0.15, 19.64], [-7.16, 2.36, 19.78], [-3.01, -0.07, 28.81], [-4.35, 2.28, 28.8], [-5.69, -0.07, 28.8], [-1.51, 2.4, 28.91], [-2.91, 3.25, 26.58], [-1.5, 0.8, 26.58], [-0.09, 3.25, 26.58], [-4.34, 0.74, 26.52], [-2.94, -0.09, 24.24], [-4.34, 2.34, 24.24], [-5.75, -0.1, 24.24], [-1.5, 2.42, 24.24], [-2.91, 3.24, 21.94], [-1.5, 0.79, 21.98], [-0.09, 3.24, 21.9], [-4.34, 0.73, 22.01], [-2.99, -0.1, 19.8], [-4.38, 2.32, 19.74], [-5.75, -0.1, 19.81], [-1.58, 2.35, 19.68], [-0.17, 4.96, 28.81], [-1.51, 7.3, 28.8], [-2.85, 4.96, 28.8], [-12.87, 2.4, 28.91], [-0.07, 8.28, 26.58], [-12.86, 0.8, 26.58], [-11.45, 3.25, 26.58], [-1.5, 5.76, 26.52], [-0.1, 4.93, 24.24], [-1.5, 7.37, 24.24], [-2.91, 4.93, 24.24], [-12.87, 2.42, 24.24], [-0.07, 8.27, 21.93], [-12.88, 0.78, 21.93], [-11.44, 3.24, 21.89], [-1.49, 5.75, 21.94], [-0.15, 4.84, 19.59], [-1.47, 7.36, 19.61], [-2.94, 4.85, 19.71], [-12.86, 2.39, 19.66]], "relaxed_positions_A": [[-7.08, 0.02, 6.93], [-8.86, 2.52, 8.54], [-10.64, 0.0, 10.26], [-8.88, 2.51, 11.95], [-10.65, 0.01, 13.72], [-8.9, 2.5, 15.7], [-10.65, -0.24, 17.2], [-7.08, 5.04, 6.93], [-8.86, -2.5, 8.54], [-10.64, 5.02, 10.26], [-8.88, -2.51, 11.95], [-10.65, 5.02, 13.7], [-8.83, -2.5, 15.52], [-10.65, 5.27, 17.15], [-3.53, 0.02, 6.93], [-5.31, 2.52, 8.54], [-7.09, 0.0, 10.26], [-5.33, 2.51, 11.95], [-7.1, 0.03, 13.71], [-5.31, 2.49, 15.54], [-6.99, -0.04, 17.28], [-3.53, 5.04, 6.93], [-5.31, 7.54, 8.54], [-7.09, 5.02, 10.26], [-5.33, 7.53, 11.95], [-7.11, 4.99, 13.72], [-5.32, 7.52, 15.5], [-7.06, 5.06, 17.29], [-14.18, -5.0, 6.93], [-1.76, 2.52, 8.54], [-3.54, 0.0, 10.26], [-1.78, 2.51, 11.95], [-3.55, 0.02, 13.72], [-1.78, 2.51, 15.59], [-3.61, -0.07, 17.28], [-14.18, 0.02, 6.93], [-1.76, 7.54, 8.54], [-3.54, 5.02, 10.26], [-1.78, 7.53, 11.95], [-3.55, 5.01, 13.72], [-1.79, 7.53, 15.52], [-3.57, 5.04, 17.31], [-10.63, 5.04, 6.93], [-12.41, -2.5, 8.54], [-14.19, 5.02, 10.26], [-12.43, -2.51, 11.95], [-14.2, -5.03, 13.72], [-12.5, -2.51, 15.54], [-14.24, 4.9, 17.27], [-10.63, 0.02, 6.93], [-12.41, 2.52, 8.54], [-14.19, 0.0, 10.26], [-12.43, 2.51, 11.95], [-14.21, 0.01, 13.7], [-12.38, 2.51, 15.61], [-14.25, 0.15, 17.2], [-6.66, 5.05, 28.78], [-8.0, 7.4, 28.78], [-9.35, 5.05, 28.77], [-5.16, 7.52, 28.88], [-6.57, -1.68, 26.56], [-5.16, 5.91, 26.55], [-3.75, 8.37, 26.56], [-8.0, 5.85, 26.5], [-6.59, 5.02, 24.21], [-8.0, 7.46, 24.21], [-9.41, 5.02, 24.21], [-5.16, 7.53, 24.21], [-6.57, -1.77, 21.87], [-5.18, 5.91, 21.99], [-3.76, 8.26, 21.87], [-8.04, 5.84, 21.94], [-6.53, 4.96, 19.88], [-8.03, 7.38, 19.35], [-9.34, 4.91, 19.67], [-5.17, 7.46, 19.37], [-12.34, 5.05, 28.78], [-13.68, -2.65, 28.78], [-0.82, 10.07, 28.77], [-10.85, -2.53, 28.88], [-12.25, -1.68, 26.56], [-10.84, 5.91, 26.55], [-9.43, -1.68, 26.56], [-13.68, -4.19, 26.5], [-12.28, 5.02, 24.21], [-13.68, -2.59, 24.21], [-0.88, 10.04, 24.21], [-10.84, -2.52, 24.21], [-12.26, -1.71, 21.85], [-10.84, 5.89, 21.92], [-9.42, -1.69, 21.86], [-13.66, -4.2, 21.91], [-12.28, 4.91, 19.67], [-13.64, -2.65, 19.31], [-0.95, 9.96, 19.78], [-10.83, -2.57, 19.56], [-9.5, 0.03, 28.78], [-10.84, 2.37, 28.78], [-12.19, 0.02, 28.77], [-8.0, 2.5, 28.88], [-9.41, 3.35, 26.56], [-8.0, 0.89, 26.55], [-6.59, 3.34, 26.56], [-10.84, 0.83, 26.5], [-9.43, -0.0, 24.21], [-10.84, 2.44, 24.21], [-12.25, -0.0, 24.21], [-8.0, 2.51, 24.21], [-9.41, 3.32, 21.81], [-8.06, 0.88, 21.95], [-6.58, 3.26, 21.86], [-10.85, 0.82, 21.88], [-9.38, -0.1, 19.69], [-10.87, 2.37, 19.28], [-12.3, -0.11, 19.68], [-7.96, 2.42, 19.45], [-3.82, 0.03, 28.78], [-5.16, 2.37, 28.78], [-6.51, 0.02, 28.77], [-2.32, 2.5, 28.88], [-3.73, 3.35, 26.56], [-2.32, 0.89, 26.55], [-0.91, 3.34, 26.56], [-5.16, 0.83, 26.5], [-3.75, -0.0, 24.21], [-5.16, 2.44, 24.21], [-6.57, -0.0, 24.21], [-2.32, 2.51, 24.21], [-3.73, 3.24, 21.87], [-2.27, 0.88, 21.97], [-0.92, 3.3, 21.83], [-5.17, 0.84, 22.01], [-3.76, -0.06, 19.96], [-5.15, 2.31, 19.21], [-6.55, -0.06, 19.92], [-2.34, 2.41, 19.4], [-0.98, 5.05, 28.78], [-2.32, 7.4, 28.78], [-3.66, 5.05, 28.77], [-13.69, 2.5, 28.88], [-0.88, 8.37, 26.56], [-13.68, 0.89, 26.55], [-12.27, 3.34, 26.56], [-2.32, 5.85, 26.5], [-0.91, 5.02, 24.21], [-2.32, 7.46, 24.21], [-3.72, 5.02, 24.21], [-13.68, 2.51, 24.21], [-0.9, 8.32, 21.87], [-13.67, 0.87, 21.93], [-12.27, 3.31, 21.82], [-2.3, 5.86, 21.97], [-0.99, 4.94, 19.76], [-2.33, 7.37, 19.32], [-3.78, 4.97, 19.95], [-13.72, 2.44, 19.52]], "largest_force_eV_per_A": 0.062}, "run_times": ["structure search with the learned potential PET-MAD and D3 (156 atoms): 222 s on 16 vCPUs (Intel Xeon).", "r²SCAN+rVV10 relaxation of a slab in our DFT code, 4 runs (56 to 156 atoms): 195 to 2,653 s each on 16 vCPUs (AMD EPYC, Intel Xeon).", "r²SCAN+rVV10 single point of a slab in our DFT code, 3 runs (56 to 156 atoms): 89 to 450 s each on 16 vCPUs (AMD EPYC)."]}